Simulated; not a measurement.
{"formula": "Zr6IrIn2", "space_group": "P-62m", "property": "relaxed structure and formation energy", "method": {"name": "r²SCAN", "program": "dft", "known_error": "On alloys and other crystals with few anions or none in our tests, it missed measured formation enthalpies by 0.05 eV per atom and volumes by 1.5% on average. Its competing phases and elements may have used any of our builds. Put on one zero, their energies agreed within 0.13 meV per atom in nine of ten, but about one magnetic run in fifty ended in another state."}, "notes": ["A learned potential took the relaxation's first steps, and DFT finished it. No distortion of lower symmetry was looked for, except any that an order of spins or orbitals brings, so the crystal may be unstable against one.", "The values with spin–orbit coupling rest on a further run, with no atom moved and the spins started along c. All the others leave it out.", "The hull is built from a list of measured and predicted phases of these elements, in the same method. Most of those were relaxed by a learned potential and then loosely by DFT, which in a few left the potential's cell as it was.", "In our tests the cohesive energies of 22 transition metals missed by 0.4 eV per atom on average, and a compound carries its elements' errors in proportion.", "The states at the Fermi level are averaged over about 0.1 eV.", "A label such as Zr1 counts that element's sites, in the structure's order.", "The formation energy is relative to ω-Zr (lower in r²SCAN than its usual form), fcc Ir and tetragonal In.", "Our list of phases has no other structure of this formula, so none was compared."], "caution": "Some of these results are doubtful; see the notes after them.", "structure": {"cell": {"a": 8.176, "c": 3.446}, "sites": [["Zr", "3f", 0.3927, 0, 0], ["Zr", "3g", 0.7486, 0, 0.5], ["Ir", "1a", 0, 0, 0], ["In", "2d", "1/3", "2/3", 0.5]], "relaxed_in": "r²SCAN", "before_relaxation": {"source": "a guess, made by putting other elements into a known structure and scaling its cell", "space_group": "P-62m", "cell": {"a": 8.21, "c": 3.419}, "sites": [["Zr", "3f", 0.3893, 0, 0], ["Zr", "3g", 0.7584, 0, 0.5], ["Ir", "1a", 0, 0, 0], ["In", "2d", "1/3", "2/3", 0.5]]}}, "values": {"formation_energy_eV_per_atom": -0.473, "energy_above_hull_meV_per_atom": 15, "cohesive_energy_eV_per_atom": 5.59, "band_gap_eV": 0.0, "states_at_fermi_level_per_eV_per_atom": 1.05, "unenhanced_sommerfeld_coefficient_mJ_per_K2_per_mol_of_atoms": 2.46, "density_g_per_cm3": 8.07, "volume_Å3_per_atom": 22.17, "magnetic_order": "ferromagnetic", "kind_of_order_is_decided_in_this_method": false, "net_moment_μB_per_formula_unit": 1.07, "formation_energy_with_spin_orbit_eV_per_atom": -0.477, "band_gap_with_spin_orbit_eV": 0.0, "states_at_fermi_level_with_spin_orbit_per_eV_per_atom": 1.06, "dimensions_of_bonding": 3, "is_polar": false, "nearest_neighbours_Å": {"Zr–Ir": 2.68, "Zr–In": 3.05}, "neighbours": {"Zr1": "4 In at 3.05 Å, 1 Ir at 3.21 Å and 8 Zr (4 at 3.30, 2 at 3.38 and 2 at 3.45 Å)", "Zr2": "2 Ir at 2.68 Å (80° apart), 2 In at 3.11 Å and 10 Zr at 3.30 to 3.56 Å", "Ir": "9 Zr (6 at 2.68 and 3 at 3.21 Å)", "In": "9 Zr (6 at 3.05 and 3 at 3.11 Å) and 2 In at 3.45 Å"}, "shortest_distances_of_other_pairs_Å": {"Ir–Ir": 3.45}, "lowest_mixture_of_other_formulas": [{"formula": "Zr5In3", "space_group": "I4/mcm", "share_of_atoms": 0.444, "formation_energy_eV_per_atom": -0.375, "structure_is_by_analogy": true}, {"formula": "Zr2Ir", "space_group": "Pnma", "share_of_atoms": 0.333, "formation_energy_eV_per_atom": -0.765, "structure_is_from": "Alexandria"}, {"formula": "Zr3In", "space_group": "Pm-3m", "share_of_atoms": 0.222, "formation_energy_eV_per_atom": -0.298, "structure_is_from": "the Materials Project"}], "energy_above_that_mixture_meV_per_atom": 15}, "notes_on_the_results": {"notes": ["The magnetic order is undecided, since the lowest states are too close to rank with confidence. DFT often gives a metal weak moments that the real one lacks, so this one's may not be real."]}, "run_times": {"relaxation_and_ground_state": ["The learned potential PET-MAD, first guess at the structure, which DFT may not use (9 atoms): 11 s on 4 vCPUs (Intel Xeon).", "r²SCAN single point, 9 runs (9 atoms): from 13 s (250 k-points, light settings) to 68 s (504 k-points, spin-polarised) on 4 vCPUs, summing to 4.7 min.", "r²SCAN single point, 3 runs (spin-polarised, light settings): from 23 s (18 atoms, 5×5×5 k-mesh) to 43 s (18 atoms, 180 k-points) on 16 vCPUs (AMD EPYC), summing to 99 s.", "r²SCAN relaxation, 2 runs (9 atoms, 4 steps): 16 s (504 k-points) and 22 s (275 k-points, spin-polarised) on 16 vCPUs (AMD EPYC).", "r²SCAN single point with band energies (9 atoms, 504 k-points, bands at 118 k-points, spin-polarised): 37 s on 16 vCPUs (AMD EPYC).", "r²SCAN single point with density of states (9 atoms, 144 k-points, 1,152-point k-mesh for the density of states, spin-polarised): 21 s on 16 vCPUs (AMD EPYC).", "r²SCAN+SOC single point with density of states (9 atoms, 144 k-points, 1,152-point k-mesh for the density of states): 53 s on 16 vCPUs (AMD EPYC).", "Together these used 86 vCPU-minutes."]}}